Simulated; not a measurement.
{"step": "CH3Cl* → CH3* + Cl*", "face": "NiSi(010)", "about": "Part of a network of reactions for the thermal atomic layer deposition of NiSi on itself. The slab was cut from the crystal at rev-vdW-DF2's lattice (a = 5.156, b = 3.364, c = 5.600 Å), and is 6.7 Å thick, with its lowest 40% of atoms held and Ni and Si outermost. In rev-vdW-DF2 its surface energy is 16% above that of the lowest face that was tried, (111), at chemical potentials midway between those of the film's equilibria with its two neighbouring solids. In rev-vdW-DF2's tests of this slab with Cl, CO and an adatom, a finer k-mesh than the energies' moved an energy of adsorption by up to 0.01 eV (0.9%), a wider cell (where the site was the same) by 0.05 eV (3.9%), and more held layers by 0.03 eV (2.3%), where the percentages are of those energies' mean size. Large adsorbates in the wide cell also shift the top atoms sideways, by up to 0.5 Å, which those tests don't cover. ", "method": "Plane-wave PAW DFT in our DFT code. rev-vdW-DF2 made the structures and vibrations, from starts that learned potentials proposed, and r²SCAN+rVV10, optB88-vdW and RPBE are single points on those structures. optB88-vdW is close kin to rev-vdW-DF2, so their agreement shows little, and RPBE has no dispersion, so it binds large fragments too weakly. A star marks what is adsorbed. Each fragment is alone in its cell on a clean face, where a film that grows is crowded and rough. Energies are electronic, with no zero-point energy unless they say so. The slab is Ni40Si40, with its lowest 32 atoms held, in a cell of 1.16 nm² by 25 Å, with a dipole correction. Its k-mesh is 2×2 shifted for structures and 3×3 shifted for energies, which are extrapolated from a Gaussian smearing of 0.2 eV. Each energy had a search for lower electronic states. rev-vdW-DF2's also tested for a magnet, and the other methods have spin only where it found one. Wavenumbers are with the slab held still, so by the reduced mass the stretch of a bond to one of its atoms is too low, by up to about half where that atom is much the lighter. Reactants and products are each at their lowest found, and apart, from runs that aren't among those timed here. Free molecules and solids were relaxed in rev-vdW-DF2 too, in cells and meshes of their own, and each method has one cutoff for them and the slab. Atoms count as bonded within 1.22 times the sum of their covalent radii plus 0.1 Å, and hollows of different stacking aren't told apart.", "search": "The learned potential PET-MAD began 18 scans and 40 guesses with the bonds half made, and refined the lowest, which it also tried at 24 other places. Another learned potential climbed from 32 copies of the lowest tops. DFT tried 4 of the lowest paths, and a lower one may exist. Moves between sites and conformers are taken to be faster than the step. One calculator jumped between all these structures, which is the likely cause of any warning on its trajectory's energy.", "known_errors": ["Against 15 barriers of small molecules on Ru, Rh, Ir and NiAl, derived from measurements (three are those of functionals that match molecular beams, one of them RPBE), the mean absolute error was 0.41 eV (46% of the mean size) in rev-vdW-DF2, 0.50 (55%) in r²SCAN+rVV10, 0.35 (39%) in optB88-vdW and 0.16 (18%) in RPBE. On average rev-vdW-DF2 put the 7 from the gas 0.56 eV (77%) too low, the 5 splittings on the surface 0.29 eV (31%) too low and the 3 recombinations 0.28 eV (22%) too high. In rev-vdW-DF2, 29 differences between them of over 0.2 eV (0.87 on average) were 58% off, and 86% had the right sign. So rev-vdW-DF2 missed our pass mark (0.2 eV and 25%, with differences under 50% off and 85% right in sign). RPBE met it. Trends between faces are barely tested. No measured case had a halogen, a precursor or a large ligand, or was on Mo or a silicide.", "A random 162 steps were searched again on PET-MAD alone, about three times as hard and from another seed. In rev-vdW-DF2 its top was over 0.1 eV lower (about 14% of a typical barrier) in 24, and that much higher in 11. Only 10 of the lower ones were converged saddles that lead to the products, and those were at most 0.5 eV lower.", "As a test of the program alone, VASP made r²SCAN+rVV10 single points on the same structures for 1099 steps of smaller fragments without spin. Its barriers differed from our DFT code's by a mean 0.004 eV (0.6% of their mean size), and by at most 0.03."], "outcome": "The top is a saddle that was converged on DFT's forces, with a negative curvature along its mode. DFT relaxations from its two sides gave the structures before and after it. Those could stop at 0.05 eV/Å, so either may be a shelf and no true minimum.", "top_above_the_reactants_eV": {"rev-vdW-DF2": 0.71, "r²SCAN+rVV10": 0.59, "optB88-vdW": 0.67, "RPBE": 0.69, "range": "0.12 eV, 18% of their mean size (0.12 eV without RPBE)"}, "top_above_the_free_molecule_eV": {"rev-vdW-DF2": 0.33, "r²SCAN+rVV10": 0.14, "optB88-vdW": 0.26, "RPBE": 0.84, "range": "0.70 eV, 178% of their mean size (0.19 eV without RPBE)", "signs": "agree"}, "reaction_energy_eV": {"rev-vdW-DF2": -2.03, "r²SCAN+rVV10": -2.36, "optB88-vdW": -2.04, "RPBE": -1.89, "range": "0.47 eV, 23% of their mean size (0.33 eV without RPBE)", "signs": "agree"}, "rates": {"about": "By transition-state theory, at kT/h over the highest in free energy of the top and the two sides, with no tunnelling, diffusion or count of equivalent paths. Where two fragments meet, a constant is per site, and is to be multiplied by both coverages. The adsorbate's atoms vibrate harmonically on a rigid slab, with imaginary modes and those under 50 cm⁻¹ raised to that, which understates the entropy of what is loosely bound.", "°C": [200, 300, 400], "forward": {"rev-vdW-DF2_zero_point_change_to_the_top_eV": -0.12, "rev-vdW-DF2_prefactor_over_the_top_at_300_°C_per_s": "2.3e+13", "log10_rate_constant_per_s": {"rev-vdW-DF2": [6.9, 8.1, 9.0], "r²SCAN+rVV10": [8.2, 9.2, 9.9], "optB88-vdW": [7.3, 8.5, 9.3], "RPBE": [7.1, 8.3, 9.2], "range": [1.3, 1.1, 0.9], "range_without_RPBE": [1.3, 1.1, 0.9]}}, "backward": {"rev-vdW-DF2_zero_point_change_to_the_top_eV": -0.08, "rev-vdW-DF2_prefactor_over_the_top_at_300_°C_per_s": "2.3e+14", "log10_rate_constant_per_s": {"rev-vdW-DF2": [-14.2, -9.1, -5.5], "r²SCAN+rVV10": [-16.4, -10.9, -7.1], "optB88-vdW": [-13.8, -8.8, -5.2], "RPBE": [-12.4, -7.6, -4.3], "range": [4.0, 3.3, 2.8], "range_without_RPBE": [2.6, 2.1, 1.9]}}, "from_the_gas": {"about": "Of an ideal gas that is trapped at every collision, and then either leaves or takes this step, on 15 sites a nm².", "collisions_per_site_and_s_at_10_Pa": [11000.0, 10000.0, 9500.0], "log10_chance_per_collision": {"rev-vdW-DF2": [-4.6, -3.8, -3.3], "r²SCAN+rVV10": [-2.5, -2.1, -1.9], "optB88-vdW": [-3.8, -3.2, -2.8], "RPBE": [-9.9, -8.3, -7.1], "range": [7.4, 6.2, 5.2], "range_without_RPBE": [2.1, 1.7, 1.4]}}}, "in_rev-vdW-DF2": {"apart": {"CH3Cl*": "Cl to 1 Ni", "CH3*": "C to 1 Si", "Cl*": "Cl to 1 Si"}, "along_the_path": {"before": {"eV_against_the_top_on_the_structures_mesh": -0.62, "parting_C1–Cl5_Å": 1.8, "bonded": "no bond to the slab"}, "top": {"eV_against_the_top_on_the_structures_mesh": 0.0, "parting_C1–Cl5_Å": 2.4, "bonded": "Cl to 1 Si"}, "after": {"eV_against_the_top_on_the_structures_mesh": -1.75, "parting_C1–Cl5_Å": 4.13, "bonded": "C to 2 Ni; Cl to 1 Si"}}, "at_the_top": {"bonds_to_the_slab_Å": {"Cl5–Si(s)": [2.2]}, "own_bonds_Å": {"C1–H2": 1.09, "C1–H3": 1.09, "C1–H4": 1.09}, "bader_charge_e": -0.47, "bader_charges_e": {"C1": -0.04, "H2": 0.06, "H3": 0.06, "H4": 0.06, "Cl5": -0.61}, "work_function_eV": {"clean": 5.01, "with_it": 4.66}, "moment_of_the_cell_μB": 0.6, "largest_move_of_a_slab_atom_Å": 0.09, "wavenumbers_cm-1": "269i 41 53 58 71 86 217 503 535 852 1360 1364 3012 3182 3194", "structure_Å": "C1 0.00 0.00 3.39; H2 0.39 0.43 4.31; H3 -0.66 0.61 2.77; H4 -0.06 -1.08 3.30; Cl5 2.01 0.32 2.12; Si(s) 2.64 0.49 0.02"}}, "notes": ["In RPBE the reactant lies above the free molecule at this structure, so that method's rates here mean little.", "No barrier was sought between the gas and its adsorbed state."], "run_times": ["a search for a fragment's poses with the learned potential PET-MAD (85 atoms): 211 s on 16 vCPUs (AMD EPYC).", "a search for a step's saddles with the learned potential PET-MAD (85 atoms): 1,475 s on 16 vCPUs (Intel Xeon).", "rev-vdW-DF2 search for a saddle and its ends in our DFT code, with the learned potential PET-MAD choosing the steps, 3 runs (85 atoms): 968 to 2,111 s each on 16 vCPUs (AMD EPYC, Intel Xeon).", "rev-vdW-DF2 relaxation of a slab in our DFT code (80 atoms): 40 s on 16 vCPUs (Intel Xeon).", "rev-vdW-DF2 single point on a slab in our DFT code, with a search for lower electronic states, 4 runs (80 to 85 atoms): 38 to 545 s each on 16 vCPUs (AMD EPYC, Intel Xeon).", "r²SCAN+rVV10 single point on a slab in our DFT code, with a search for lower electronic states, 3 runs (80 to 85 atoms): 477 to 796 s each on 16 vCPUs (Intel Xeon).", "optB88-vdW single point on a slab in our DFT code, with a search for lower electronic states, 3 runs (80 to 85 atoms): 35 to 752 s each on 16 vCPUs (AMD EPYC, Intel Xeon).", "RPBE single point on a slab in our DFT code, with a search for lower electronic states, 3 runs (80 to 85 atoms): 28 to 298 s each on 16 vCPUs (AMD EPYC, Intel Xeon).", "searches for saddles and their ends with a learned potential, and not DFT (85 atoms): 35 s on one shared H100.", "rev-vdW-DF2 force constants of an adsorbate by finite differences in our DFT code, 2 runs (85 atoms): 477 to 715 s each on 16 vCPUs (AMD EPYC, Intel Xeon)."]}